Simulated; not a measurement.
{"formula": "Rh3InSnS2", "space_group": "R-3m", "property": "electric field gradients and quadrupole couplings", "method": {"name": "r²SCAN", "program": "dft", "known_error": "In our tests on 74 crystals, 83 quadrupole couplings of various elements lay typically 10% from the measured ones, and within 25% four times in five, though small ones can be far off."}, "notes": ["The gradients are for atoms at rest. Vzz is the tensor's principal value of largest size. A coupling is the size of eQVzz/h, for the isotope's tabulated quadrupole moment Q (Stone, IAEA, INDC(NDS)-0833, 2021).", "Spin–orbit coupling is left out, which can move the gradients at and beside In and Sn. In our tests it moved some heavy elements' by next to nothing, and Bi's in Bi₂Se₃ by over half."], "caution": "Some of these results are doubtful; see the notes after them.", "values": {"sites": {"Rh": {"Vzz_1e21_V_per_m2": 2.17, "asymmetry": 0.05}, "In": {"Vzz_1e21_V_per_m2": 18.7, "asymmetry": 0.0, "Vzz_axis": "along c (towards a neighbouring S)", "isotope": "115In", "quadrupole_coupling_size_MHz": 349, "highest_NQR_line_MHz": 58.1}, "Sn": {"Vzz_1e21_V_per_m2": -29.9, "asymmetry": 0.0}, "S": {"Vzz_1e21_V_per_m2": -4.83, "asymmetry": 0.0, "isotope": "33S", "quadrupole_coupling_size_MHz": 8.1, "highest_NQR_line_MHz": 4.05}}}, "structure": {"cell": {"a": 5.69, "c": 13.319}, "sites": [["Rh", "9d", 0.5, 0, 0.5], ["In", "3b", 0, 0, 0.5], ["Sn", "3a", 0, 0, 0], ["S", "6c", 0, 0, 0.2857]], "relaxed_in": "r²SCAN", "starting_structure": "a calculated one, made by putting other elements into a structure from the Materials Project or the Crystallography Open Database and relaxing it with the learned potential PET-OMat"}, "ground_state": {"method": "r²SCAN", "program": "dft", "energy_above_hull_meV_per_atom": 16, "magnetic_order": "none"}, "notes_on_the_results": {"notes": ["By Löwdin's projections, In's p orbital along the axis of Vzz holds 0.46 electrons, and the two across it 0.70 each on average. These counts move charge from anions to cations, so they compare only between sites with like neighbours, and to about 0.03 electron. In our tests such counts followed large changes of a gradient, but not always those of about 10%.", "At Rh, Sn and S, a coarser mesh of k-points may change the gradient by up to a quarter, or by 0.04 × 10²¹ V/m² where it is small.", "The remaining notes are on the crystal's structure and ground state.", "The crystal lies 16 meV per atom above another structure of this formula, one from OQMD in space group R-3m too but with its atoms arranged differently."]}, "run_times": {"this_property": ["r²SCAN single point with electric field gradients (7 atoms, 15×15×15 k-mesh): 12 s on 16 vCPUs (AMD EPYC).", "r²SCAN single point with electric field gradients (7 atoms, 12×12×12 k-mesh): 21 s on 4 vCPUs (AMD EPYC).", "r²SCAN single point (7 atoms, 9×9×9 k-mesh): 15 s on 4 vCPUs (AMD EPYC).", "Together these used 5.6 vCPU-minutes."]}}